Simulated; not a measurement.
{"formula": "RuS2", "space_group": "Pa-3", "property": "infrared spectrum", "method": {"name": "r²SCAN, from the harmonic vibrations at Γ and the Born charges", "program": "our DFT code", "known_error": "In our tests of r²SCAN on 200 measured infrared and Raman lines of 41 crystals, half of the frequencies were within 1.6% and nine in ten within 7%, soft ones worst, but no intensity was compared with a measurement."}, "notes": ["By symmetry, the optical modes are Ag + Eg + 3Tg, seen in Raman spectra alone; 5Tu, seen in infrared spectra alone; and 2Au + 2Eu, seen in neither.", "The lines are at their harmonic, transverse frequencies. Stability away from Γ wasn't calculated. Intensities are areas, averaged over directions and for a mole of the formula as it's written. A relative one has the largest as 100, and is null where symmetry forbids the line. Only the main shares of the kinetic energy are given. A line with no motion named may still stretch bonds."], "values": {"infrared_active_lines": 5, "strongest_line_cm-1": 372, "its_intensity_km_per_mol": 904, "total_intensity_km_per_mol": 1064, "highest_polar_longitudinal_frequency_cm-1": 405, "lines": [{"frequency_cm-1": 176, "symmetry": "Au", "relative_intensity": null, "raman_active": false, "kinetic_energy": "Ru 87%"}, {"frequency_cm-1": 182, "symmetry": "Tu", "relative_intensity": 0, "raman_active": false, "kinetic_energy": "Ru 85%, S 15%"}, {"frequency_cm-1": 199, "symmetry": "Eu", "relative_intensity": null, "raman_active": false, "kinetic_energy": "Ru 86%"}, {"frequency_cm-1": 231, "symmetry": "Tu", "relative_intensity": 1, "raman_active": false, "kinetic_energy": "Ru 91%"}, {"frequency_cm-1": 322, "symmetry": "Au", "relative_intensity": null, "raman_active": false, "kinetic_energy": "S 87%"}, {"frequency_cm-1": 330, "symmetry": "Tu", "relative_intensity": 10, "raman_active": false, "kinetic_energy": "S 79%, Ru 21%"}, {"frequency_cm-1": 354, "symmetry": "Eu", "relative_intensity": null, "raman_active": false, "kinetic_energy": "S 86%"}, {"frequency_cm-1": 360, "symmetry": "Tu", "relative_intensity": 6, "raman_active": false, "kinetic_energy": "S 96%"}, {"frequency_cm-1": 363, "symmetry": "Eg", "relative_intensity": null, "raman_active": true, "kinetic_energy": "S 100%"}, {"frequency_cm-1": 364, "symmetry": "Tg", "relative_intensity": null, "raman_active": true, "kinetic_energy": "S 100%"}, {"frequency_cm-1": 369, "symmetry": "Ag", "relative_intensity": null, "raman_active": true, "kinetic_energy": "S 100%", "motion": "stretches S–S"}, {"frequency_cm-1": 372, "symmetry": "Tu", "relative_intensity": 100, "raman_active": false, "kinetic_energy": "S 61%, Ru 39%"}, {"frequency_cm-1": 396, "symmetry": "Tg", "relative_intensity": null, "raman_active": true, "kinetic_energy": "S 100%", "motion": "stretches S–S"}, {"frequency_cm-1": 430, "symmetry": "Tg", "relative_intensity": null, "raman_active": true, "kinetic_energy": "S 100%"}]}, "structure": {"cell": {"a": 5.632}, "sites": [["Ru", "4a", 0, 0, 0], ["S", "8c", 0.3879, 0.3879, 0.3879]], "relaxed_in": "r²SCAN", "starting_structure": "a measured one from the Crystallography Open Database"}, "ground_state": {"method": "r²SCAN", "program": "our DFT code", "energy_above_hull_meV_per_atom": 0, "magnetic_order": "none"}, "notes_on_the_results": {"notes": ["The Born charges, as means over directions and each element's atoms, are −3.74 for Ru and 1.87 for S. A flat surface's strongest phonon polariton, at which the permittivity is −1, lies at 403 cm⁻¹.", "The remaining notes are on the crystal's structure and ground state.", "An estimate puts this formula's other structure higher. It rests on a stored DFT result in ABINIT's r²SCAN, shifted by a fit to the scale of our DFT code's r²SCAN. Only the shift depends on a structure that a learned potential relaxed.", "At its size, the gap in r²SCAN is typically 20 to 40% too narrow, by our tests, and can be under half the real one."]}, "run_times": {"this_property": ["Our DFT code, r²SCAN DFPT Γ-point phonons, permittivity and Born charges with their ground state (12 atoms, 128 k-points, 128-point k-mesh for the density and further k-points of its own for the field's response): 30 s on 16 vCPUs (AMD EPYC)."]}}